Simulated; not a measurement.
{"formula": "Sr2YOsO6", "space_group": "P2_1/c", "property": "surface energy and band edges", "of": {"face": "(0 0 1)", "terminations": ["O, with 2 Sr at 0.13 Å beneath it as cut", "2 O, with YOs at 0.31 Å beneath it as cut"]}, "method": {"name": "r²SCAN on a slab, with HSE06 for the band edges that are marked so", "program": "dft"}, "notes": ["The cut breaks 17.8 Sr–O (2.56 to 2.90 Å), 3.0 Os–O (1.96 Å) and 3.0 Y–O (2.22 Å) bonds per nm², for the two new faces together.", "The slab's two sides differ, so its energy and stress are their means, and any pair of numbers is in the order of the terminations.", "The slab is bare and stoichiometric. A learned potential (PET-OMat) chose its cut and starting positions, from which r²SCAN relaxed it, with its middle held.", "The values leave out spin–orbit coupling.", "The remaining notes are on the crystal's structure and ground state.", "The magnetic orders were compared without spin–orbit coupling, which is strong on Os, and can change which is lowest.", "r²SCAN can choose the wrong magnetic order, or give one to a crystal that really has none."], "caution": "Some of these results are doubtful; see the notes after them.", "structure": {"cell": {"a": 5.779, "b": 5.825, "c": 9.997, "beta": 125}, "sites": [["Sr", "4e", 0.2581, 0.0337, 0.7507], ["Y", "2a", 0, 0, 0], ["Os", "2d", 0.5, 0, 0.5], ["O", "4e", 0.1945, 0.0176, 0.2661], ["O", "4e", 0.2675, 0.6996, 0.0371], ["O", "4e", 0.3421, 0.2292, 0.0389]], "relaxed_in": "r²SCAN", "starting_structure": "a calculated one from the Materials Project", "slab": {"atoms": 60, "thickness_A": 24.6, "surface_cell": {"a": 5.78, "b": 5.82, "gamma": 90.0}}}, "values": {"mean_surface_energy_J_per_m2": null, "ionisation_energy_eV": null, "electron_affinity_eV": null}, "ground_state": {"method": "r²SCAN", "program": "dft", "energy_above_hull_meV_per_atom": 0, "magnetic_order": "antiferromagnetic"}, "notes_on_the_results": {"notes": ["The slab, or the cell that it's set against, may not have kept the crystal's state of spins and orbitals, since the slab has under a quarter of that cell's gap. So its figures are unreliable, and none is given as a value.", "The remaining notes are on the crystal's structure and ground state.", "Without a U, the gap in r²SCAN of a compound with moments on an open d shell can be several times too narrow."], "on_the_method": {"known_error": "None applies, since it gives no value."}}, "run_times": {"this_property": ["The learned potential PET-OMat, first guess at the structure, which DFT may not use (20 atoms): 12 s on 4 vCPUs (AMD EPYC).", "The learned potential PET-OMat, screening and relaxations of candidate slabs, 3 runs (at most 96 atoms): from 71 s (1 face) to 6.5 min (14 faces) on 16 vCPUs, summing to 9.5 min.", "r²SCAN single point, 13 runs (spin-polarised): from 10 s (20 atoms, 120 k-points) to 2.9 min (60 atoms, 20 k-points, cell with vacuum) on 16 vCPUs, summing to 14 min.", "r²SCAN relaxation in a fixed cell, 6 runs (spin-polarised, cell with vacuum): from 58 s (40 atoms, 12 k-points, 7 steps) to 3.7 min (60 atoms, 16 k-points, 6 steps) on 16 vCPUs, summing to 12 min.", "r²SCAN single point with band energies, 5 runs (spin-polarised): from 5 s (20 atoms, 30 k-points, bands at 1 k-point) to 6.8 min (60 atoms, 25 k-points, bands at 38 k-points, cell with vacuum) on 16 vCPUs, summing to 14 min.", "HSE06 single point with band energies (20 atoms, 30 k-points, bands at 4 k-points, spin-polarised): 68 s on 16 vCPUs (Intel Xeon).", "HSE06 single point, 3 runs (40 atoms, spin-polarised, cell with vacuum): from 3.5 min (9 k-points) to 4.9 min (6 k-points) on 16 vCPUs (Intel Xeon), summing to 13 min.", "Together these used 17 vCPU-hours.", "These runs were for 3 cuts of its faces together."]}}